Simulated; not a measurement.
{"formula": "Sr2ZnAsP", "space_group": "Cmc2_1", "property": "effective masses", "method": {"name": "r²SCAN+rVV10 without spin–orbit coupling or phonons, as the bare bands' conductivity masses, averaged over each edge's carriers at 300 K", "program": "The DFT code and BoltzTraP2 26.3.1", "known_error": "In our tests against HSE06 with spin–orbit coupling, r²SCAN's mean masses were 8% off for the electrons of 12 semiconductors and 13% off for the holes of nine, which were mostly too light."}, "notes": ["A carrier's mass is the harmonic mean over directions.", "The distance to the next band is the least at one k-point, among the states within 0.1 eV of the edge."], "caution": "The crystal's structure or ground state is in some doubt; see the notes after the results.", "structure": {"cell": {"a": 4.242, "b": 16.143, "c": 7.559}, "sites": [["Sr", "4a", 0, 0.0352, 0], ["Sr", "4a", 0, 0.2102, 0.3392], ["Zn", "4a", 0, 0.4053, 0.1476], ["As", "4a", 0, 0.4357, 0.7963], ["P", "4a", 0, 0.1642, 0.723]], "relaxed_in": "r²SCAN+rVV10", "starting_structure": "a calculated one from the Open Quantum Materials Database"}, "values": {"electron_mass_mₑ": 0.24, "electron_masses_by_direction_mₑ": {"along c": 0.2, "along a": 0.22, "along b": 0.31}, "electron_density_of_states_mass_mₑ": 0.23, "effective_density_of_conduction_states_at_300_K_per_cm3": 2.8e+18, "conduction_bottom_at": "Γ", "distance_to_the_next_conduction_band_eV": 0.57, "hole_mass_mₑ": 0.44, "hole_masses_by_direction_mₑ": {"along a": 0.2, "along b": 1.1, "along c": 1.3}, "hole_density_of_states_mass_mₑ": 0.59, "effective_density_of_valence_states_at_300_K_per_cm3": 1.1e+19, "valence_top_at": "Γ", "distance_to_the_next_valence_band_eV": 0.18}, "ground_state": {"method": "r²SCAN+rVV10", "program": "dft", "energy_above_hull_meV_per_atom": 0, "magnetic_order": "none"}, "notes_on_the_results": {"notes": ["The remaining notes are on the crystal's structure and ground state.", "At its size, the gap in r²SCAN+rVV10 is typically 20 to 40% too narrow, by our tests, and can be under half the real one."]}, "run_times": {"this_property": ["r²SCAN+rVV10 single point with band energies, 6 runs (10 atoms, 80 k-points): from 10 s (bands at 51 k-points) to 22 s (bands at 320 k-points) on 16 vCPUs (AMD EPYC), summing to 1.7 min.", "BoltzTraP2, band interpolation and Boltzmann transport (10 atoms, 5 bands, 616 irreducible k-points): 22 s on 4 vCPUs (Intel Xeon).", "Together these used 29 vCPU-minutes."]}}